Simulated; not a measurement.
{"formula": "Ca2MgBiSb", "space_group": "Cmc2_1", "property": "Seebeck coefficient against doping and temperature", "of": {"carriers": "holes"}, "method": {"name": "Boltzmann equation at a constant relaxation time, on r²SCAN's bands with spin–orbit coupling and without rVV10", "program": "The DFT code and BoltzTraP2 26.3.1", "known_error": "In our tests on 18 doped crystals with gaps under 1 eV in r²SCAN, it missed 76 measured coefficients by 24 μV/K in the median, and nine in ten by under 100. Our checks add no k-points between the lines that a note describes, so a value can occasionally be off by several times what they show, above all where many bands cross near an edge, as in a supercell."}, "notes": ["Each mass is that of one parabolic band with as many holes and the same conductivity or Seebeck coefficient. Those are of the holes alone, and count the undoped crystal's own among them.", "The values without an axis are for grains of all orientations side by side.", "While one sign of carrier conducts, the coefficient depends on how the relaxation time changes with energy, and not on its length. The second set of values has scattering in proportion to the density of states, which in doped crystals missed measurements by more, nearly always falling short, and sometimes had the wrong sign.", "Doping only moves the Fermi level in the static crystal's bands, which is crude at 10²¹ per cm³. Phonon drag and polarons are left out, and whether the crystal can be so doped or so heated isn't calculated.", "The remaining notes are on the crystal's structure and ground state.", "The ground state's two gaps alone don't show whether spin–orbit coupling has inverted the bands.", "Without spin–orbit coupling, the gap in r²SCAN+rVV10 of a compound of Pb, Bi or Po can be far wider than the real one, as it is in PbTe and Bi₂Te₃.", "With spin–orbit coupling a gap in r²SCAN+rVV10 is usually too narrow, unless the bands are inverted, so it needn't be nearer the real one than the gap without."], "caution": "Some of these results are doubtful; see the notes after them.", "structure": {"cell": {"a": 4.685, "b": 17.576, "c": 7.301}, "sites": [["Ca", "4a", 0, 0.0218, 0], ["Ca", "4a", 0, 0.1953, 0.3023], ["Mg", "4a", 0, 0.4012, 0.1681], ["Bi", "4a", 0, 0.1784, 0.777], ["Sb", "4a", 0, 0.4356, 0.7814]], "relaxed_in": "r²SCAN+rVV10", "starting_structure": "a calculated one from the Open Quantum Materials Database"}, "values": {"net_doping_per_cm3": [1e+18, 1e+19, 1e+20, 1e+21], "seebeck_coefficient_microvolt_per_K": {"300 K": [307, 136, 53, null], "600 K": [112, 217, 103, null], "900 K": [7, 151, 146, null]}, "seebeck_coefficient_with_scattering_by_density_of_states_microvolt_per_K": {"300 K": [247, 81, 8, null], "600 K": [168, 146, 30, null], "900 K": [64, 124, 58, null]}, "seebeck_coefficient_by_axis_microvolt_per_K": {"a": {"300 K": [318, 154, 71, null], "600 K": [-165, 215, 127, null], "900 K": [-192, -8, 167, null]}, "b": {"300 K": [308, 138, 62, null], "600 K": [235, 233, 114, null], "900 K": [152, 231, 158, null]}, "c": {"300 K": [303, 129, 38, null], "600 K": [268, 209, 83, null], "900 K": [181, 218, 125, null]}}, "conductivity_over_relaxation_time_1e18_per_ohm_m_s": {"300 K": [0.12, 1.1, 7.0, null], "600 K": [0.27, 0.94, 6.8, null], "900 K": [0.96, 1.2, 6.4, null]}, "conductivity_over_relaxation_time_by_axis_1e18_per_ohm_m_s": {"a": {"300 K": [0.054, 0.52, 5.0, null], "600 K": [0.27, 0.55, 5.1, null], "900 K": [1.3, 1.1, 5.0, null]}, "b": {"300 K": [0.095, 0.85, 6.2, null], "600 K": [0.18, 0.76, 6.2, null], "900 K": [0.61, 0.93, 5.9, null]}, "c": {"300 K": [0.22, 1.9, 9.7, null], "600 K": [0.34, 1.5, 9.2, null], "900 K": [0.97, 1.6, 8.4, null]}}, "undoped_seebeck_coefficient_microvolt_per_K": {"300 K": 66, "600 K": 1, "900 K": -15}, "undoped_seebeck_coefficient_with_scattering_by_density_of_states_microvolt_per_K": {"300 K": 280, "600 K": 113, "900 K": 51}, "undoped_seebeck_coefficient_by_axis_microvolt_per_K": {"a": {"300 K": -396, "600 K": -263, "900 K": -208}, "b": {"300 K": 282, "600 K": 163, "900 K": 135}, "c": {"300 K": 406, "600 K": 231, "900 K": 169}}, "undoped_conductivity_over_relaxation_time_1e18_per_ohm_m_s": {"300 K": 0.0084, "600 K": 0.24, "900 K": 0.95}, "undoped_conductivity_over_relaxation_time_by_axis_1e18_per_ohm_m_s": {"a": {"300 K": 0.01, "600 K": 0.32, "900 K": 1.3}, "b": {"300 K": 0.0051, "600 K": 0.15, "900 K": 0.59}, "c": {"300 K": 0.01, "600 K": 0.27, "900 K": 0.93}}, "undoped_carriers_of_each_sign_per_cm3": {"300 K": 4e+16, "600 K": 1.4e+18, "900 K": 6.1e+18}, "fermi_level_below_the_valence_band_top_eV": {"300 K": [-0.03, 0.06, 0.23, null], "600 K": [-0.08, 0.01, 0.21, null], "900 K": [-0.09, -0.03, 0.18, null]}, "conductivity_mass_in_electron_masses": {"300 K": [0.23, 0.26, 0.4, null], "600 K": [0.29, 0.31, 0.41, null], "900 K": [0.36, 0.36, 0.44, null]}, "seebeck_mass_in_electron_masses": {"300 K": [0.23, 0.25, 0.39, null], "600 K": [0.27, 0.29, 0.4, null], "900 K": [0.34, 0.34, 0.43, null]}, "highest_power_factor_over_relaxation_time_1e10_W_per_m_K2_s": {"300 K": 2.3, "600 K": 8.0, "900 K": 16}, "doping_at_that_power_factor_per_cm3": {"300 K": 2e+20, "600 K": 2e+20, "900 K": 3e+20}, "seebeck_coefficient_at_that_power_factor_microvolt_per_K": {"300 K": 44, "600 K": 78, "900 K": 102}, "with_a_coefficient_of_at_least_100_microvolt_per_K": {"highest_power_factor_over_relaxation_time_1e10_W_per_m_K2_s": {"300 K": 2.0, "600 K": 7.3}, "doping_at_that_power_factor_per_cm3": {"300 K": 9e+18, "600 K": 1e+20}, "seebeck_coefficient_at_that_power_factor_microvolt_per_K": {"300 K": 140, "600 K": 101}}, "gap_of_these_bands_eV": 0.25}, "ground_state": {"method": "r²SCAN+rVV10", "program": "dft", "energy_above_hull_meV_per_atom": 0, "magnetic_order": "none"}, "notes_on_the_results": {"notes": ["The undoped crystal's own electrons and holes change the coefficient by 10 μV/K or more up to 10¹⁹ per cm³ at 600 K and up to 10¹⁹ at 900 K, and the second set's often at heavier doping and lower temperature too. Those values hang on the gap, and on giving electrons and holes the same relaxation time. r²SCAN usually makes a gap too narrow. HSE06 gives these bands a gap of 0.35 eV.", "The bands have a gap of 0.25 eV, against a gap of 0.56 eV without spin–orbit coupling.", "Within 0.3 eV of their top, the valence bands have maxima at Γ (one valley) and at Γ (one valley, 0.21 eV lower).", "The sums count the calculated bands' states within 1.2 eV of the band edges, with BoltzTraP2's limit on the Fermi function's argument (fd._FD_XMAX) set to 60. For the second set, our script finds the mean squared velocity at each energy in bins of 0.005 meV, on up to eight randomly shifted k-meshes.", "BoltzTraP2 interpolated the bands from 386 k-points that symmetry leaves distinct, and misses further points near the edges by about 1 meV. The crystal's lattice planes lie up to 8.8 Å apart, so each k-point near a band edge was put on a line of 16 across the zone, at right angles to those planes. As a check, the sums were repeated with lines of half as many, and with a Fourier series that is smoother from one line to the next, and on a coarser mesh of the interpolated bands, each time with other random shifts. That changes the given tables of Seebeck coefficients and conductivities by 1% or less, with a coefficient's size taken as at least 86 μV/K and at most 500.", "The undoped values hang on the gap, and the coefficient above all on the assumption that electrons and holes have the same relaxation time. At 900 K the two sets disagree even in its sign, so the bands alone don't settle it. At 300 K they hold only for a perfect crystal, since a real one's defects can outnumber so few carriers.", "A null Seebeck coefficient at one doping is where the Fermi level would lie over 0.5 eV beyond the gap, which wasn't calculated.", "The highest power factor is sought among the dopings of 10¹⁷ to 10²¹ per cm³ that give the coefficient the carriers' own sign, and leave the Fermi level within 0.5 eV of the gap. At 300 and 600 K its coefficient is under 100 μV/K in size, so the carriers' own conduction of heat would leave a poor thermoelectric."]}, "run_times": {"this_property": ["r²SCAN single point, 2 runs (10 atoms): 13 s (36 k-points) and 30 s (160 k-points) on 4 vCPUs (AMD EPYC).", "r²SCAN single point with band energies (10 atoms, 120 k-points, bands at 102 k-points): 26 s on 16 vCPUs (AMD EPYC).", "r²SCAN single point with band energies, 4 runs (10 atoms, 120 k-points): from 22 s (bands at 14 k-points) to 30 s (bands at 23 k-points) on 4 vCPUs (AMD EPYC), summing to 1.7 min.", "r²SCAN+SOC single point with band energies, 4 runs (10 atoms, 60 k-points): from 24 s (bands at 37 k-points) to 2.1 min (bands at 60 k-points) on 16 vCPUs, summing to 3.5 min.", "r²SCAN+SOC single point with band energies (10 atoms, 60 k-points, bands at 250 k-points): 5.5 min on 16 vCPUs (Intel Xeon).", "BoltzTraP2, band interpolation and Boltzmann transport, 4 runs (10 atoms, 14 bands): from 21 s to 51 s (both of those: 386 irreducible k-points) on 4 vCPUs (AMD EPYC), summing to 2.3 min.", "BoltzTraP2, band interpolation and search for valleys (10 atoms, 14 bands, 142 irreducible k-points): 8 s on 4 vCPUs (AMD EPYC).", "Together these used 2.8 vCPU-hours."]}}